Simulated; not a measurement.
{"formula": "SrMg5In7", "space_group": "Imm2", "property": "optical response and colour of a metal", "method": {"name": "r²SCAN", "program": "dft", "known_error": "In our tests on 21 metals, its reflectance near 633 nm missed the measured one by 4 percentage points in the median, but by 19 to 28 in copper, TiN and AuAl₂, and in an earlier test by 38 in VN."}, "notes": ["The spectrum is that of independent particles, without local fields or spin–orbit coupling. The free electrons' damping isn't calculated, but taken as 0.1 eV. The transitions between bands are smeared by 0.1 eV, and their lifetimes, which would smooth peaks and dips, are left out.", "A reflectance is a flat surface's at normal incidence, and the colour is that of its mirror reflection in daylight. They and ε are means over polarisations. The film is free-standing and has that mean ε, and the sunlight is AM1.5G. The sphere is far smaller than the wavelength, and a value for a range is a mean over photon energy. The dip is the lowest clear local minimum from 390 to 750 nm, and its place is only rough.", "The lowest plasmon is taken as the first energy at which ε₁ rises through zero with an ε₂ under 2, or under 5 if that zero is sharp. The strongest peak of energy loss can lie far higher. Over 8 eV ε₁ often grazes zero, so the plasmon can be many eV wide, and another zero could have counted. Its energy hasn't been tested against measurement."], "structure": {"cell": {"a": 6.248, "b": 10.374, "c": 9.982}, "sites": [["Sr", "2a", 0, 0, 0], ["Mg", "2b", 0, 0.5, 0.2641], ["Mg", "8e", 0.2475, 0.2518, 0.7485], ["In", "2a", 0, 0, 0.3515], ["In", "2a", 0, 0, 0.653], ["In", "2b", 0, 0.5, 0.7288], ["In", "4d", 0, 0.301, 0.4941], ["In", "4d", 0, 0.3444, 0.0029]], "relaxed_in": "r²SCAN", "starting_structure": "a calculated one from the Alexandria database"}, "values": {"unscreened_plasma_energy_of_free_electrons_eV": 5.16, "least_unscreened_plasma_energy_over_polarisations_eV": 4.92, "polarisation_of_plasmon_and_onset": "none, as they are those of the mean ε", "lowest_plasmon_eV": 11.14, "interband_onset_eV": null, "reflectance_percent": {"450 nm": 79, "550 nm": 77, "633 nm": 75, "650 nm": 74}, "permittivity_at_633_nm": {"ε1": -21, "ε2": 29}, "dip_in_reflectance": {"wavelength_nm": 670, "reflectance_percent": 74}, "interband_ε2": {"0.5 eV": 154, "0.75 eV": 95, "1 eV": 61, "1.25 eV": 41, "1.5 eV": 34, "2 eV": 27, "3 eV": 8.7, "5 eV": 1.7}, "plasmonic_quality_−ε1/ε2_at_633_nm": 0.75, "colour_CIELAB": {"L*": 90, "a*": -1, "b*": -2, "C*": 2}, "sunlight_absorbed_by_an_opaque_piece_percent": 22, "daylight_through_a_10_nm_film_percent": 14, "width_of_hyperbolic_range_eV": 0.0, "absorption_of_a_small_sphere_in_water_um2_per_um3": {"400 to 700 nm": 8.2, "700 to 1350 nm": 2.6}, "mean_interband_ε2_from_800_to_2500_nm": 69}, "ground_state": {"method": "r²SCAN", "program": "dft", "energy_above_hull_meV_per_atom": 38, "magnetic_order": "none"}, "notes_on_the_results": {"notes": ["The free electrons' plasma energy is 5.16 eV (5.4 along a, 5.1 along b and 4.9 along c). With the transitions between bands, the lowest plasmon lies at 11.14 eV, where the mean ε₁ rises through zero and ε₂, with the free electrons' part, is 0.13.", "The mean ε₂ of the transitions between bands is already over 1 at 0.3 eV, the lowest energy that is looked at, so no onset is given. A clear window, in which it stays under 1 just above the plasmon, is looked for only where the plasmon lies under 5 eV.", "At 633 nm, depending on the polarisation, it reflects 74% along a, 76% along b and 74% along c, a contrast of 2 points.", "The absorption of a small sphere of it in water has no strong, clear peak between 0.5 and 5 eV, but rises to 162 μm² per μm³ by 5 eV. The sphere's plasmon needs ε₁ near −3.5 and a small ε₂."]}, "run_times": {"this_property": ["r²SCAN single point with independent-particle optics (13 atoms, 180 k-points, 90-point k-mesh for the optics, 174 bands, k·p interpolation between the k-points): 2.4 min on 4 vCPUs (AMD EPYC)."]}}